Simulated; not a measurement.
{"formula": "NH4(HF)7F", "space_group": "P2_1/c", "property": "refractive index and optical absorption", "method": {"name": "r²SCAN+rVV10 by independent particles, moved to HSE06's gap, without excitons, local fields, phonons or spin–orbit coupling", "program": "dft", "known_error": "In our tests on three crystals of molecules or rare-gas atoms the refractive index was 6 to 9% too high, partly because their relaxed cells are denser than the measured ones."}, "notes": ["The onsets rest on HSE06's gap, which is too narrow in such crystals, and leave out excitons, which lower a real edge and so take back much of that error, or reverse it. In our two tests, that gap lay 0.3 and 0.4 eV above the measured edge of absorption.", "The remaining notes are on the crystal's structure and ground state.", "In a crystal of molecules, the gap in r²SCAN+rVV10 was typically 35 to 45% narrower than by G₀W₀ in our tests."], "structure": {"cell": {"a": 6.743, "b": 7.462, "c": 13.818, "beta": 105.85}, "sites": [["N", "4e", 0.0903, 0.1107, 0.1648], ["H", "4e", 0.0193, 0.6634, 0.3047], ["H", "4e", 0.0446, 0.1736, 0.438], ["H", "4e", 0.0606, 0.522, 0.6495], ["H", "4e", 0.0895, 0.1759, 0.0996], ["H", "4e", 0.2041, 0.5789, 0.9346], ["H", "4e", 0.2321, 0.1243, 0.2148], ["H", "4e", 0.3149, 0.706, 0.2366], ["H", "4e", 0.3744, 0.0852, 0.8465], ["H", "4e", 0.3822, 0.6572, 0.5399], ["H", "4e", 0.4318, 0.0008, 0.6614], ["H", "4e", 0.4859, 0.1716, 0.5652], ["F", "4e", 0.0025, 0.2129, 0.9589], ["F", "4e", 0.0843, 0.5057, 0.8985], ["F", "4e", 0.2185, 0.7213, 0.7588], ["F", "4e", 0.2379, 0.1051, 0.8046], ["F", "4e", 0.3716, 0.6884, 0.9789], ["F", "4e", 0.3725, 0.1483, 0.6013], ["F", "4e", 0.4082, 0.5519, 0.5843], ["F", "4e", 0.4806, 0.6069, 0.2037]], "relaxed_in": "r²SCAN+rVV10", "starting_structure": "a calculated one from the Materials Project"}, "values": {"refractive_index_at_long_wavelengths": 1.33, "electronic_permittivity": 1.77, "refractive_index_at_589_nm": 1.33, "refractive_index_at_589_nm_by_polarisation": {"nearly perpendicular to the ab plane": 1.32, "along b": 1.34, "at 5° from a": 1.34}, "birefringence_at_long_wavelengths": 0.015, "birefringence_at_589_nm": 0.015, "abbe_number": 130, "onset_of_direct_absorption_at_1_per_μm_eV": 10.1, "onset_above_band_gap_eV": 0.12, "onset_of_direct_absorption_at_10_per_μm_eV": 10.93, "direct_absorption_at_589_nm_per_μm": 0, "efficiency_of_an_ideal_solar_cell_0.5_μm_thick_by_direct_absorption_percent": 0.0}, "ground_state": {"method": "r²SCAN+rVV10", "program": "dft", "energy_above_hull_meV_per_atom": 1, "magnetic_order": "none"}, "notes_on_the_results": {"notes": ["Every transition is moved up by 1.65 eV, which makes the least direct gap 9.98 eV, as in HSE06. That is also its band gap.", "The transition across r²SCAN+rVV10's least direct gap, at Γ, is weak: its Kane energy 2|p|²/m is 0.47 eV, as a mean over polarisations. That is summed over the 2 transitions within about 0.03 eV of the lowest. The first transition at that point whose mean Kane energy is 1 eV or more lies 0.39 eV higher.", "Some polarisation reaches 1 per μm at 10.05 eV, and at 10.20 eV all of them do, a spread of 0.15 eV. The first polarisation lies along b and the last at 31° from a, 90° apart.", "Up to 17 eV, the mean ε₂, smoothed by 0.1 eV, has a peak of 1.2 at 15.6 eV."]}, "run_times": {"this_property": ["HSE06 single point with band energies (80 atoms, 12 k-points, bands at 6 k-points): 36 s on 32 vCPUs (Intel Xeon).", "r²SCAN+rVV10 single point with independent-particle optics (80 atoms, 30 k-points, 349 bands, k·p interpolation between the k-points): 1.8 min on 16 vCPUs (Intel Xeon).", "r²SCAN+rVV10 single point with independent-particle optics (80 atoms, 30 k-points, 1 k-point for the optics, 147 empty bands): 45 s on 16 vCPUs (Intel Xeon).", "Together these used 61 vCPU-minutes."]}}